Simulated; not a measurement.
{"formula": "Hf2FePdBi2", "space_group": "I-42d", "property": "band gap under pressure", "method": {"name": "r²SCAN, from cells of slightly less and more volume with the shape and atoms relaxed, at 0 K", "program": "dft", "known_error": "In our tests of r²SCAN on nine mostly stiff crystals without moments, the gap's dE/d ln V was on average 1.0 eV from the measured one and its dE/dP 7 meV per GPa, though a soft crystal's error per GPa can be many times that."}, "notes": ["The slopes leave out spin–orbit coupling, which can change them.", "The remaining notes are on the crystal's structure and ground state.", "r²SCAN puts the magnetic metals Cr, Fe and Co too low in energy beside many of their compounds, so one that has been made can seem unstable, most of all where that element is among its competing phases."], "caution": "Some of these results are doubtful; see the notes after them.", "values": {"gap_slope_with_pressure_meV_per_GPa": null, "gap_slope_with_log_volume_eV": null, "least_direct_gap_slope_with_log_volume_eV": -8.75, "hydrostatic_bulk_modulus_GPa": 128}, "structure": {"cell": {"a": 6.327, "c": 12.523}, "sites": [["Hf", "8d", 0.2377, 0.25, 0.125], ["Fe", "4a", 0, 0, 0], ["Pd", "4b", 0, 0, 0.5], ["Bi", "8d", 0.7638, 0.25, 0.125]], "relaxed_in": "r²SCAN", "starting_structure": "a calculated one from the Open Quantum Materials Database"}, "ground_state": {"method": "r²SCAN", "program": "dft", "energy_above_hull_meV_per_atom": 69, "band_gap_eV": 0.73, "band_gap_with_spin_orbit_eV": 0.79, "magnetic_order": "none"}, "notes_on_the_results": {"notes": ["With 2% less and more volume (steps of 0.02 in ln V), and the shape and atoms relaxed, the pressure changes by +2.69 and −2.44 GPa, which is a bulk modulus of 128 GPa. Each 1% of volume changes a by 0.34% and c by 0.33%.", "The r²SCAN gap changes by +155 meV when squeezed and by −173 meV when stretched. Those make no single slope, as the bottom of the conduction bands moves to another k-point when squeezed. The squeezed side alone gives a dE/d ln V of −7.77 eV and the stretched side −8.63, and neither counts as a result.", "The least direct gap changes by +178 meV when squeezed and by −173 meV when stretched, so its dE/d ln V is −8.75 eV and its dE/dP is 68.2 meV per GPa.", "The remaining notes are on the crystal's structure and ground state.", "Spin–orbit coupling narrows the gap in r²SCAN little, if at all. In our tests on such compounds of Pb, Bi or Po, that gap was typically 20 to 30% narrower than HSE06's, which may itself be too wide."]}, "run_times": {"this_property": ["r²SCAN relaxation in a fixed cell, 5 runs (12 atoms, 147 k-points): from 12 s (1 step) to 29 s (3 steps) on 16 vCPUs (Intel Xeon), summing to 1.9 min.", "r²SCAN single point with band energies, 3 runs (12 atoms, 5×5×5 k-mesh): from 48 s (bands at 31 k-points) to 57 s (bands at 32 k-points) on 4 vCPUs (Intel Xeon), summing to 2.6 min.", "Together these used 40 vCPU-minutes."]}}